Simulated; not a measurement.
{"formula": "BaCu2Al5", "space_group": "Immm", "property": "Bader charges", "method": {"name": "r²SCAN, with Bader's analysis of the density", "program": "our DFT code", "known_error": "In our tests on over 100 crystals, our DFT code's and VASP's mean charges of an element differed by 0.01 e in the median, and by about 0.3 e at most, in perchlorates, where our DFT code's match a calculation with all the electrons."}, "notes": ["Sites are numbered by element in the order of the structure's list, and are given only where an element's atoms differ by 0.05 e or more.", "A Bader charge is not an oxidation state: in a salt it's usually smaller, and in an alloy it also counts how the atoms share the space.", "Our own script averages the atoms' charges, and gives any maximum of the density on a bond between two like atoms of a non-metal or metalloid to those atoms.", "Electrons between the atoms, as in an electride, count as an atom's unless the density has a maximum there."], "values": {"mean_charges_e": {"Ba": 1.13, "Cu": -2.59, "Al": 0.81}, "charges_of_unlike_sites_e": {"Al1": 0.94, "Al2": 0.77}, "mean_basin_volumes_Å3": {"Ba": 25.2, "Cu": 26.5, "Al": 14.3}}, "structure": {"cell": {"a": 4.109, "b": 7.247, "c": 10.049}, "sites": [["Ba", "2a", 0, 0, 0], ["Cu", "4j", 0.5, 0, 0.2649], ["Al", "2d", 0.5, 0, 0.5], ["Al", "8l", 0, 0.1846, 0.3416]], "relaxed_in": "r²SCAN", "starting_structure": "a calculated one from the Alexandria database"}, "ground_state": {"method": "r²SCAN", "program": "our DFT code", "energy_above_hull_meV_per_atom": 0, "magnetic_order": "none"}, "run_times": {"this_property": ["Our DFT code, r²SCAN single point with Bader charges (8 atoms, 576 k-points): 37 s on 4 vCPUs (AMD EPYC)."]}}